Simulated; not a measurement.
{"formula": "Ba3Pd4Al2", "space_group": "C2/m", "property": "plasma frequency and Fermi velocity", "method": {"name": "r²SCAN", "program": "The DFT code and BoltzTraP2 26.3.1", "known_error": "In our tests on 28 metals, its plasma frequencies missed the measured ones by 13% in the median and were mostly too high, most of all in the magnets Fe and FeSn, at 1.7 and 2.6 times the measured."}, "notes": ["BoltzTraP2 interpolated the bands from 1969 irreducible k-points. The sums over the Fermi surface are at 300 K, without spin–orbit coupling. The plasma frequency is Drude's, unscreened. All electrons are taken to have one mean free path λ, which isn't calculated. Correlations that make electrons heavier are left out."], "structure": {"cell": {"a": 11.89, "b": 4.363, "c": 9.159, "beta": 101.32}, "sites": [["Ba", "2a", 0, 0, 0], ["Ba", "4i", 0.3819, 0, 0.6115], ["Pd", "4i", 0.0984, 0, 0.6597], ["Pd", "4i", 0.269, 0, 0.9133], ["Al", "4i", 0.317, 0, 0.2]], "relaxed_in": "r²SCAN", "starting_structure": "a calculated one from the Alexandria database"}, "values": {"plasma_frequency_eV": 3.1, "rms_fermi_velocity_1e5_m_per_s": 4.28, "resistivity_times_mean_free_path_1e-16_ohm_m2": 23.9, "lowest_plasma_frequency_eV": 2.03, "highest_plasma_frequency_eV": 3.95, "resistivity_times_mean_free_path_along_best_axis_1e-16_ohm_m2": 16.6, "resistivity_times_mean_free_path_along_worst_axis_1e-16_ohm_m2": 41.9}, "ground_state": {"method": "r²SCAN", "program": "dft", "energy_above_hull_meV_per_atom": 26, "magnetic_order": "none"}, "notes_on_the_results": {"notes": ["The plasma frequency is 3.95 eV along b, 3.01 at 23° from the normal to the ab plane and 2.03 at 10° from [10−1], with a root mean square of 3.10. On their own k-mesh, these sums have 0.52 states per eV and atom at the Fermi level.", "The resistivity times λ is 16.6 × 10⁻¹⁶ Ω m² along b, 24.1 at 23° from the normal to the ab plane and 41.9 at 10° from [10−1], with a harmonic mean of 23.9."]}, "run_times": {"this_property": ["r²SCAN single point with band energies, 8 runs (9 atoms, 200 k-points): from 10 s (bands at 112 k-points) to 30 s (bands at 985 k-points) on 16 vCPUs (AMD EPYC), summing to 2.9 min.", "BoltzTraP2, band interpolation and Boltzmann transport, 4 runs (9 atoms, 6 bands): from 2 s (112 irreducible k-points) to 16 s (1,969 irreducible k-points) on 4 vCPUs (AMD EPYC), summing to 25 s.", "Together these used 49 vCPU-minutes."]}}